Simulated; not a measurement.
{"formula": "FrNi2Se3", "space_group": "R-3m", "property": "refractive index and optical absorption", "method": {"name": "r²SCAN+rVV10 by independent particles, moved to HSE06's gap, without excitons, local fields, phonons or spin–orbit coupling", "program": "dft"}, "notes": ["The onsets share the error of HSE06's gap. In our tests on eight compounds of Cr, Fe, Co or Ni without moments, HSE06's gap was always wider than the measured one, by 0.5 to 2.3 eV, about as much as it lay above plain r²SCAN's.", "Coordinates of k are in the reciprocal axes of the conventional cell.", "The remaining notes are on the crystal's structure and ground state.", "Rough estimates, from structures that learned potentials relaxed, put some other structures of this formula higher, and DFT didn't calculate them.", "Nearly all the compounds of Fr from which the hull is built are copies of like elements' compounds, so a missing competing phase is likelier than usual."], "caution": "Some of these results are doubtful; see the notes after them.", "structure": {"cell": {"a": 6.987, "c": 21.741}, "sites": [["Fr", "6c", 0, 0, 0.1993], ["Ni", "3a", 0, 0, 0], ["Ni", "9e", 0.5, 0, 0], ["Se", "18h", 0.1615, 0.8385, 0.6121]], "relaxed_in": "r²SCAN+rVV10", "starting_structure": "a guess, made by putting other elements into another crystal's structure, with its cell estimated from like compounds, by learned potentials and a fit to DFT's volumes"}, "values": {"refractive_index_at_long_wavelengths": 3.33, "electronic_permittivity": 11.1, "refractive_index_at_589_nm": 3.57, "refractive_index_at_589_nm_by_polarisation": {"across c": 3.95, "along c": 2.79}, "birefringence_at_long_wavelengths": 1.08, "birefringence_at_589_nm": 1.164, "abbe_number": null, "onset_of_direct_absorption_at_1_per_μm_eV": 1.06, "onset_above_band_gap_eV": 0.09, "onset_of_direct_absorption_at_10_per_μm_eV": 1.32, "direct_absorption_at_589_nm_per_μm": 33, "efficiency_of_an_ideal_solar_cell_0.5_μm_thick_by_direct_absorption_percent": 28.4}, "ground_state": {"method": "r²SCAN+rVV10", "program": "dft", "energy_above_hull_meV_per_atom": 2, "magnetic_order": "none"}, "notes_on_the_results": {"notes": ["The shift to HSE06's gap, of 0.56 eV, is probably set by d or f levels. It would then be false for the other transitions, and this spectrum far from the real one.", "Every transition is moved up by 0.56 eV, which makes the least direct gap 1.06 eV, as in HSE06. The band gap in HSE06 is 0.98 eV, and without phonons nothing is absorbed between the two.", "The transition across r²SCAN+rVV10's least direct gap, at the zone-boundary point k = (0, 0.5, 1), is weak: its Kane energy 2|p|²/m is 0.32 eV, as a mean over polarisations (0.44 across c and 0.08 along c). No transition at that point up to 3.0 eV higher has a mean Kane energy of 1 eV.", "The polarisations' onsets lie close together: their spread, from where one reaches 1 per μm to where all do, is 0.05 eV.", "Up to 8 eV, the mean ε₂, smoothed by 0.1 eV, has 5 peaks, of which the lowest in energy and the most prominent are 10 at 1.5 eV, 14 at 2.3 eV, 5.3 at 3.9 eV and 6.2 at 6.2 eV.", "Light of 589 nm lies above the direct gap, so the index there is the real part of a complex one, which we haven't tested and which can change fast with the wavelength. The mean index doesn't rise from 656 nm to 486, where it is 3.57 and 2.76, so it has no Abbe number.", "Sunlight (AM1.5G) offers 49.4 mA/cm² above the band gap of 0.98 eV, of which a film 500 nm thick on a mirror, with no reflection at its front, absorbs 44.9 by direct transitions. With only the radiative loss of a perfect absorber with that gap, a film's efficiency would be 28.4%. That is as uncertain as the absorption near the edge.", "The shift exceeds the gap that it corrects, so the strength of the absorption near the edge is uncertain.", "Spin–orbit coupling, which is left out, narrows the least direct gap by 0.05 eV, and may move the onsets by as much.", "The remaining notes are on the crystal's structure and ground state.", "At its size, the gap in r²SCAN+rVV10 is typically 20 to 40% too narrow, by our tests, and can be under half the real one."], "on_the_method": {"known_error": "In our test on pyrite, in which so large a shift was set by d levels, this method put the edge of absorption over 1 eV too high."}}, "run_times": {"this_property": ["HSE06 single point with band energies (12 atoms, 50 k-points, bands at 3 k-points): 37 s on 32 vCPUs (Intel Xeon).", "HSE06 single point (12 atoms, 50 k-points): 20 s on 16 vCPUs (Intel Xeon).", "r²SCAN+rVV10 single point with independent-particle optics, 2 runs (12 atoms, 100 k-points): 96 s (1 k-point for the optics, 39 empty bands) and 43 min (76 empty bands, k·p interpolation between the k-points) on 4 vCPUs (Intel Xeon).", "Together these used 3.4 vCPU-hours."]}}